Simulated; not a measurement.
{"formula": "TlHgIrCl6", "space_group": "P312", "property": "band gap", "method": {"name": "HSE06, without phonons or spin–orbit coupling, but for the values that name the coupling", "program": "dft", "known_error": "We have no test on such crystals, and in our tests on nine compounds of Pd, Pt or Ir without moments, none an oxide, fluoride or chloride, HSE06 missed the measured gap by 0.3 eV on average, either way."}, "notes": ["If this gap lies between the filled and the empty d levels of Ir, excitations within that shell can absorb light far below it.", "HSE06's band edges were sought on its k-mesh, at points where the ground state's bands lie at or near their edges, and where its own levels pointed to a narrower gap. So a place that symmetry doesn't fix is usually taken from those bands, and is only rough.", "The change that spin–orbit coupling makes to the gap is from HSE06 made self-consistent with it.", "In our tests on five halides of Tl or Pb, HSE06's gap with the coupling was 0.4 to 1.0 eV narrower than the measured one.", "Coordinates of k are in the reciprocal axes of the conventional cell."], "structure": {"cell": {"a": 6.632, "c": 6.64}, "sites": [["Tl", "1a", 0, 0, 0], ["Hg", "1d", "1/3", "2/3", 0.5], ["Ir", "1f", "2/3", "1/3", 0.5], ["Cl", "6l", 0.3846, 0.0401, 0.7046]], "relaxed_in": "r²SCAN+rVV10", "starting_structure": "a calculated one from the Alexandria database"}, "values": {"band_gap_eV": 2.85, "gap_type": "indirect", "valence_top_at": "near k = (0.32, 0.32, 0.18)", "conduction_bottom_at": "near k = (0.66, −0.33, 0.39)", "least_direct_gap_eV": 3.17, "least_direct_gap_at": "near k = (0.66, −0.33, 0.44)", "band_gap_with_spin_orbit_eV": 2.49, "least_direct_gap_with_spin_orbit_eV": 2.74}, "ground_state": {"method": "r²SCAN+rVV10", "program": "dft", "energy_above_hull_meV_per_atom": 34, "band_gap_eV": 1.88, "band_gap_with_spin_orbit_eV": 1.53, "magnetic_order": "none"}, "run_times": {"this_property": ["HSE06 single point with band energies, 2 runs (9 atoms, bands at 4 k-points): 17 s (4×4×4 k-mesh) and 19 s (3×3×3 k-mesh) on 16 vCPUs.", "HSE06+SOC single point with band energies (9 atoms, 3×3×3 k-mesh, bands at 4 k-points): 3.1 min on 16 vCPUs (Intel Xeon).", "Together these used 59 vCPU-minutes."]}}